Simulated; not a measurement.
{"formula": "HfO2", "crystal": "monoclinic HfO2", "space_group": "P2_1/c", "property": "how much a point defect lowers the lattice thermal conductivity", "of": {"defect": "F on O's site", "site": "4e (0.4295, 0.1655, 0.6568)", "charge": -1, "unpaired_electrons": 0, "guest's_distance_from_that_site_in_r²SCAN_Å": 0.2, "masses_amu": {"F": 19.0, "O": 16.0}, "1e20_per_cm3_as_percent_of_the_atoms": 0.11}, "series": ["Defects on O's site in monoclinic HfO2, at a charge of −1, as scatterers of heat", "F on O's site in monoclinic HfO2, at each charge, as a scatterer of heat", "F on O's site in different crystals, at a charge of −1, as a scatterer of heat"], "method": {"programs": "VASP 6.6.1 for the forces, phono3py 4.13 for three-phonon scattering and the Boltzmann equation, FourPhonon 1.3 for four-phonon scattering, and our own scripts for the sum over the three lowest branches, isotope scattering (by Tamura's formula), relaxations, force constants and T-matrix", "steps": ["The defect's spin and starting structure were taken from a separate search of ours in VASP, among several structures.", "It was relaxed in r²SCAN in supercells of 72 and 144 sites, and from r²SCAN's structure in HSE06 and in PBEsol in 72, each at that method's own lattice constants, in a uniform background charge. Its distances and stretching constants are given for the large supercell in r²SCAN, and for the small one in the other two.", "In each of those, force constants were calculated for the guest and its first neighbours, and for any far-moved or spin-bearing atoms and their neighbours, by moves of ±0.02 Å, with symmetry used for equivalent atoms. In r²SCAN's small supercell that was done for the nearest 14 atoms, out to about the second neighbours, and every method takes the outer ones' part from there. HSE06 and PBEsol take the change from the small supercell to the large one from r²SCAN. Further out, to about 9 Å, the change in the force constants comes from the defect's strain and the pure crystal's third-order constants.", "Each phonon's rate of scattering is the T-matrix's, which holds to all orders for one defect in an endless crystal (after Mingo and others, 2010). It's averaged over the defect's orientations, multiplied by the concentration, and added to the phonon's other rates. A rate that is given for a frequency is a weighted mean over the phonons within about 12% of it, each scaled to it as the fourth power (or within about 20% and as the square, for the pure crystal's). So near a sharp resonance it can be far from the rate at that very frequency. Mass and bonds interfere, so their separate parts don't add up to the whole. A resonance here is a frequency at which one scattering channel's phase shift rises through an odd multiple of π/2, where that channel scatters as strongly as it can. It may be sharp or very broad, and is counted only if the shift goes on by at least 0.1π before it falls back. The shifts are found with the crystal's spectrum smoothed over about 0.2% of its highest frequency, so a resonance that needs a sharper feature of that spectrum, such as a flat band's edge, isn't counted. In 200 tests on coarser grids of frequencies and wavevectors, 96% gave the same result within 3%. In the others the lowest resonance moved by up to 60%, or was found on only one grid.", "The pure crystal was relaxed in each method, at 0 K and with no thermal expansion. HSE06's was relaxed in r²SCAN with the hybrid's change in the forces and stress added, as found in a supercell of 72 atoms.", "Its harmonic force constants come from moving each atom by ±0.02 Å, in r²SCAN in a supercell of 144 atoms. HSE06's and PBEsol's are those, plus the method's own difference from r²SCAN in 72 atoms. Each supercell has one k-point, away from Γ, and a cutoff of 420 eV. The dipoles' long-range part has VASP's Born charges in PBEsol, and the electronic permittivity in r²SCAN from our DFT code. It's multiplied by 1.03 in HSE06 and 0.92 in PBEsol, as fitted to their distant force constants.", "Its third- and fourth-order constants were fitted to the forces in small, randomly shaken supercells, in r²SCAN and in PBEsol. HSE06 has no fit of its own. It takes r²SCAN's, with the third order multiplied by 1.02, the ratio of the two methods' cubic forces in one shaken supercell.", "The conductivity is the lattice's alone, with three-phonon, four-phonon and natural isotope scattering, and is a mean over directions unless one is named. Relaxation times were summed over a mesh of 2,197 wavevectors, except in the three lowest branches, which our own script summed over 6,000 distinct ones that crowd towards Γ. There the three- and four-phonon rates are interpolated, with the three-phonon ones near Γ calculated on meshes two and four times as fine. For longer waves than were calculated, both are taken to fall as the square of the frequency. What the full solution of the Boltzmann equation adds to the relaxation times' result was taken from a mesh of 125 wavevectors, and the tunnelling between branches was added."], "known_error": "This method missed our pass mark against measurements at 300 K. For 11 impurities that give few free carriers, r²SCAN's added thermal resistivity is typically off by a factor of 1.6, either way, where the mark was 1.5. The worst three are off by 2.5 to 3, and the conductivity itself typically by 22%. Of 21 pairs of their samples that differ clearly, 15 are in the right order. A twelfth impurity gave no result. No oxide is in that check. It's much worse for dopants that give free carriers. For five in Si, 3C-SiC and GaN, the measured added resistivity is typically four times r²SCAN's, and can be far more, probably because the carriers' own scattering is left out. So these values aren't those of a crystal with that many free carriers. The change in the force constants is cut off beyond the nearest atoms, in every method alike. Against r²SCAN's own forces for a frozen sound wave, on ten dopants, that put the bonds' part of the scattering off by about 10% in the middle of the acoustic band, and by a typical factor of 1.5 (2.7 at worst) at the lowest frequencies tested, either way. Against published calculations of 12 defects, r²SCAN's added resistivity is within 40% for nine. For three shallow dopants it's about two to four times smaller than theirs, which we haven't explained."}, "results": {"r²SCAN": {"mean_conductivity_at_300_K_without_free_carriers_W_per_m_K": {"pure": 13.1, "1e17 per cm³": 13.1, "1e18 per cm³": 13.1, "1e19 per cm³": 12.8, "1e20 per cm³": 11.2, "1e21 per cm³": 6.75}, "defects_per_cm3_that_lower_it_by": {"a tenth": 6.4e+19, "half": "over 1e21"}, "with_1e20_defects_per_cm3": {"fall_at_300_K_percent": 14, "added_thermal_resistivity_at_300_K_m_K_per_kW": 13, "conductivity_at_300_K_with_part_of_the_scattering_W_per_m_K": {"the change of mass alone": 13.1, "the change of the bonds alone": 11.2}, "other_conductivities_W_per_m_K": {"along a, at 300 K": {"pure": 13.1, "with_defects": 11.2}, "along b, at 300 K": {"pure": 14.9, "with_defects": 12.7}, "across a and b, at 300 K": {"pure": 11.2, "with_defects": 9.76}, "at 200 K": {"pure": 21.7, "with_defects": 16.9}, "at 400 K": {"pure": 9.51, "with_defects": 8.55}, "at 600 K": {"pure": 6.32, "with_defects": 5.92}, "with boundaries that limit free paths to 20 nm, at 300 K": {"pure": 5.41, "with_defects": 4.76}, "with boundaries that limit free paths to 100 nm, at 300 K": {"pure": 8.42, "with_defects": 7.12}, "with boundaries that limit free paths to 1000 nm, at 300 K": {"pure": 11.4, "with_defects": 9.6}}, "below_which_half_of_the_heat_is_carried_by_relaxation_times_at_300_K": {"frequency_THz": {"pure": 2.3}, "free_path_nm": {"pure": 41}}, "mean_scattering_rates_of_phonons_at_300_K_per_ns": {"1.5 THz": {"by_the_defects": 2.5, "by_their_mass_alone": 0.00035, "by_their_bonds_alone": 2.4, "in_the_pure_crystal": 40}, "2 THz": {"by_the_defects": 9.5, "by_their_mass_alone": 0.0011, "by_their_bonds_alone": 9.4, "in_the_pure_crystal": 61}, "3 THz": {"by_the_defects": 66, "by_their_mass_alone": 0.0061, "by_their_bonds_alone": 66, "in_the_pure_crystal": 120}, "4 THz": {"by_the_defects": 75, "by_their_mass_alone": 0.045, "by_their_bonds_alone": 76, "in_the_pure_crystal": 180}, "6 THz": {"by_the_defects": 72, "by_their_mass_alone": 0.78, "by_their_bonds_alone": 75, "in_the_pure_crystal": 330}, "8 THz": {"by_the_defects": 84, "by_their_mass_alone": 9.2, "by_their_bonds_alone": 81, "in_the_pure_crystal": 670}}}, "lowest_resonance": {"frequency_THz": 5.6}, "the_guest's_neighbours": [{"to": "1 Hf", "distance_Å": 2.1, "stretching_constant_eV_per_Å2": 5.4}, {"to": "1 Hf", "distance_Å": 2.18, "stretching_constant_eV_per_Å2": 4.0}, {"to": "1 Hf", "distance_Å": 2.25, "stretching_constant_eV_per_Å2": 1.4}, {"to": "1 O", "distance_Å": 2.5, "stretching_constant_eV_per_Å2": 3.9}, {"to": "1 O", "distance_Å": 2.56, "stretching_constant_eV_per_Å2": 2.0}], "O's_neighbours_in_the_pure_crystal": [{"to": "1 Hf", "distance_Å": 2.03, "stretching_constant_eV_per_Å2": 7.6}, {"to": "1 Hf", "distance_Å": 2.04, "stretching_constant_eV_per_Å2": 6.7}, {"to": "1 Hf", "distance_Å": 2.13, "stretching_constant_eV_per_Å2": 3.9}, {"to": "1 O", "distance_Å": 2.52, "stretching_constant_eV_per_Å2": 4.9}, {"to": "1 O", "distance_Å": 2.56, "stretching_constant_eV_per_Å2": 4.6}], "principal_stiffnesses_against_moving_that_atom_alone_eV_per_Å2": {"F": [3.4, 8.5, 16.8], "O in the pure crystal": [5.1, 15.2, 26.8]}}, "HSE06": {"mean_conductivity_at_300_K_without_free_carriers_W_per_m_K": {"pure": 13.0, "1e17 per cm³": 13.0, "1e18 per cm³": 13.0, "1e19 per cm³": 12.9, "1e20 per cm³": 11.5, "1e21 per cm³": 7.24}, "defects_per_cm3_that_lower_it_by": {"a tenth": 8.4e+19, "half": "over 1e21"}, "with_1e20_defects_per_cm3": {"fall_at_300_K_percent": 12, "added_thermal_resistivity_at_300_K_m_K_per_kW": 10, "conductivity_at_300_K_with_part_of_the_scattering_W_per_m_K": {"the change of mass alone": 13.0, "the change of the bonds alone": 11.5}, "other_conductivities_W_per_m_K": {"along a, at 300 K": {"pure": 13.2, "with_defects": 11.7}, "along b, at 300 K": {"pure": 14.6, "with_defects": 12.8}, "across a and b, at 300 K": {"pure": 11.4, "with_defects": 10.1}, "at 200 K": {"pure": 21.7, "with_defects": 17.6}, "at 400 K": {"pure": 9.49, "with_defects": 8.72}, "at 600 K": {"pure": 6.31, "with_defects": 6.0}, "with boundaries that limit free paths to 20 nm, at 300 K": {"pure": 5.4, "with_defects": 4.83}, "with boundaries that limit free paths to 100 nm, at 300 K": {"pure": 8.4, "with_defects": 7.32}, "with boundaries that limit free paths to 1000 nm, at 300 K": {"pure": 11.3, "with_defects": 9.9}}, "below_which_half_of_the_heat_is_carried_by_relaxation_times_at_300_K": {"frequency_THz": {"pure": 2.3}, "free_path_nm": {"pure": 41}}, "mean_scattering_rates_of_phonons_at_300_K_per_ns": {"1.5 THz": {"by_the_defects": 1.8, "by_their_mass_alone": 0.00033, "by_their_bonds_alone": 1.8, "in_the_pure_crystal": 40}, "2 THz": {"by_the_defects": 6.3, "by_their_mass_alone": 0.001, "by_their_bonds_alone": 6.3, "in_the_pure_crystal": 61}, "3 THz": {"by_the_defects": 45, "by_their_mass_alone": 0.0055, "by_their_bonds_alone": 44, "in_the_pure_crystal": 120}, "4 THz": {"by_the_defects": 68, "by_their_mass_alone": 0.042, "by_their_bonds_alone": 68, "in_the_pure_crystal": 190}, "6 THz": {"by_the_defects": 72, "by_their_mass_alone": 0.76, "by_their_bonds_alone": 75, "in_the_pure_crystal": 330}, "8 THz": {"by_the_defects": 90, "by_their_mass_alone": 9.3, "by_their_bonds_alone": 88, "in_the_pure_crystal": 670}}}, "lowest_resonance": {"frequency_THz": 5.7}, "the_guest's_neighbours": [{"to": "1 Hf", "distance_Å": 2.11, "stretching_constant_eV_per_Å2": 4.7}, {"to": "1 Hf"}, {"to": "1 Hf", "stretching_constant_eV_per_Å2": 0.8}, {"to": "1 O"}, {"to": "1 O"}], "O's_neighbours_in_the_pure_crystal": [{"to": "1 Hf", "distance_Å": 2.03, "stretching_constant_eV_per_Å2": 7.2}, {"to": "1 Hf", "distance_Å": 2.04, "stretching_constant_eV_per_Å2": 6.5}, {"to": "1 Hf", "distance_Å": 2.12, "stretching_constant_eV_per_Å2": 4.1}, {"to": "1 O", "distance_Å": 2.52, "stretching_constant_eV_per_Å2": 5.0}, {"to": "1 O", "distance_Å": 2.55, "stretching_constant_eV_per_Å2": 5.0}], "principal_stiffnesses_against_moving_that_atom_alone_eV_per_Å2": {"F": [3.6, 8.3, 16.6], "O in the pure crystal": [5.2, 15.7, 27.0]}}, "PBEsol": {"mean_conductivity_at_300_K_without_free_carriers_W_per_m_K": {"pure": 13.2, "1e17 per cm³": 13.2, "1e18 per cm³": 13.2, "1e19 per cm³": 13.0, "1e20 per cm³": 11.2, "1e21 per cm³": 6.41}, "defects_per_cm3_that_lower_it_by": {"a tenth": 5.9e+19, "half": 9.2e+20}, "with_1e20_defects_per_cm3": {"fall_at_300_K_percent": 15, "added_thermal_resistivity_at_300_K_m_K_per_kW": 13, "conductivity_at_300_K_with_part_of_the_scattering_W_per_m_K": {"the change of mass alone": 13.2, "the change of the bonds alone": 11.2}, "other_conductivities_W_per_m_K": {"along a, at 300 K": {"pure": 13.0, "with_defects": 11.0}, "along b, at 300 K": {"pure": 15.4, "with_defects": 13.0}, "across a and b, at 300 K": {"pure": 11.3, "with_defects": 9.65}, "at 200 K": {"pure": 22.2, "with_defects": 16.9}, "at 400 K": {"pure": 9.56, "with_defects": 8.52}, "at 600 K": {"pure": 6.33, "with_defects": 5.91}, "with boundaries that limit free paths to 20 nm, at 300 K": {"pure": 5.37, "with_defects": 4.72}, "with boundaries that limit free paths to 100 nm, at 300 K": {"pure": 8.44, "with_defects": 7.11}, "with boundaries that limit free paths to 1000 nm, at 300 K": {"pure": 11.4, "with_defects": 9.56}}, "below_which_half_of_the_heat_is_carried_by_relaxation_times_at_300_K": {"frequency_THz": {"pure": 2.3}, "free_path_nm": {"pure": 42}}, "mean_scattering_rates_of_phonons_at_300_K_per_ns": {"1.5 THz": {"by_their_mass_alone": 0.00037, "in_the_pure_crystal": 40}, "2 THz": {"by_the_defects": 15, "by_their_mass_alone": 0.0011, "by_their_bonds_alone": 15, "in_the_pure_crystal": 60}, "3 THz": {"by_the_defects": 60, "by_their_mass_alone": 0.0074, "by_their_bonds_alone": 60, "in_the_pure_crystal": 120}, "4 THz": {"by_the_defects": 71, "by_their_mass_alone": 0.057, "by_their_bonds_alone": 71, "in_the_pure_crystal": 180}, "6 THz": {"by_the_defects": 63, "by_their_mass_alone": 0.86, "by_their_bonds_alone": 60, "in_the_pure_crystal": 320}, "8 THz": {"by_the_defects": 92, "by_their_mass_alone": 8.7, "by_their_bonds_alone": 87, "in_the_pure_crystal": 670}}}, "lowest_resonance": {"frequency_THz": 6.5}, "the_guest's_neighbours": [{"to": "1 Hf", "distance_Å": 2.15, "stretching_constant_eV_per_Å2": 3.4}, {"to": "1 Hf"}, {"to": "1 Hf", "stretching_constant_eV_per_Å2": 0.9}, {"to": "1 O"}, {"to": "1 O", "distance_Å": 2.53, "stretching_constant_eV_per_Å2": 3.3}], "O's_neighbours_in_the_pure_crystal": [{"to": "1 Hf", "distance_Å": 2.03, "stretching_constant_eV_per_Å2": 7.2}, {"to": "1 Hf", "distance_Å": 2.04, "stretching_constant_eV_per_Å2": 6.7}, {"to": "1 Hf", "distance_Å": 2.12, "stretching_constant_eV_per_Å2": 4.1}, {"to": "1 O", "distance_Å": 2.52, "stretching_constant_eV_per_Å2": 4.6}, {"to": "1 O", "distance_Å": 2.56, "stretching_constant_eV_per_Å2": 4.5}], "principal_stiffnesses_against_moving_that_atom_alone_eV_per_Å2": {"F": [3.3, 8.4, 14.5], "O in the pure crystal": [4.8, 14.6, 26.2]}}}, "structure": {"host": {"cell_in_Å": {"r²SCAN": {"a": 5.09, "b": 5.158, "c": 5.266, "β": 99.473}, "HSE06": {"a": 5.091, "b": 5.147, "c": 5.263, "β": 99.523}, "PBEsol": {"a": 5.075, "b": 5.156, "c": 5.243, "β": 99.625}}, "sites_in_r²SCAN": [["Hf", "4e", 0.2237, 0.0417, 0.2922], ["O", "4e", 0.0523, 0.7422, 0.5209], ["O", "4e", 0.4295, 0.1655, 0.6568]], "starting_structure": "a measured one from the Crystallography Open Database"}, "the_guest's_place_in_r²SCAN_as_fractions_of_the_cell": [0.46, 0.181, 0.644], "nearby_atoms_in_r²SCAN_in_Å_from_the_guest_with_x_along_a_and_y_in_the_plane_of_a_and_b": [["F", 0.0, 0.0, 0.0], ["Hf", 1.68, -1.22, 0.33], ["Hf", -1.44, 1.38, 0.88], ["Hf", -0.92, -0.77, -1.91], ["O", 0.83, -1.78, -1.54], ["O", -2.38, 0.38, -0.88], ["O", 0.26, 0.77, -2.52], ["O", 0.39, 2.45, 1.02], ["O", 2.63, 0.37, -0.86], ["O", 2.18, 0.28, 1.73], ["O", 0.39, -2.61, 1.03], ["O", -0.62, 0.84, 2.69], ["O", -1.89, -2.26, -0.67]]}, "notes": {"on all the methods": ["These values are for this defect alone, spread at random, with no clusters or precipitates. The higher concentrations may be far more than the crystal can dissolve.", "A charged defect comes with free carriers or with other defects that balance its charge, and their own scattering is left out, as is any heat that carriers conduct. For a shallow dopant, the free carriers can scatter more than the dopant does.", "The charge's pull on the ions is included only within the supercell. In 16 tests in r²SCAN, carrying it on to 11 Å by Coulomb's law typically raised the added resistivity by about 10% (from −4 to +21%), so it's probably a little low here, unless other charges screen that pull. The rates at the lowest frequencies typically rose by half, and at most nearly threefold, while some others fell. In 56 more tests it moved the lowest resonance by over 10% in about a tenth, and at most by a factor of two.", "Spin–orbit coupling is left out.", "In r²SCAN, the added resistivity at 1e20 per cm³ changes by 0.75% without the finest mesh of wavevectors, by relaxation times, and by 24% if the second neighbours' own force constants come from the strain alone. So the change in the bonds reaches far, and some of it probably lies beyond the atoms that were moved.", "One of the pure crystal's shear moduli can be found from its long waves in two ways, which elasticity requires to agree. As speeds of sound, they differ by 9% in r²SCAN, probably from errors in the supercell's most distant force constants. ", "The fit of r²SCAN's third-order constants leaves 9.4% of the cubic forces unexplained, against 3 to 6% in most of our crystals, so the pure crystal's scattering is less sure.", "The pure crystal's own force constants and scattering rates were calculated once beforehand, in 731 core-hours, which the runs below leave out.", "VASP prints its BRMIX warning once in a charged cell's first, rough run, since that starts from neutral atoms' density. That one is harmless."], "on r²SCAN": ["Its highest filled level lies only 0.33 eV below the lowest empty one of that spin. The force constants are sensitive to that gap, and phonons may also scatter by exciting the electrons, which is left out."], "on PBEsol": ["Its highest filled level lies only 0.28 eV below the lowest empty one of that spin. The force constants are sensitive to that gap, and phonons may also scatter by exciting the electrons, which is left out."]}, "run_times": ["r²SCAN relaxation in VASP (72 atoms): 790 s on 16 vCPUs (AMD EPYC).", "r²SCAN force constants in VASP, 3 runs (72 atoms): 1,491 to 1,655 s each on 16 vCPUs (AMD EPYC).", "the change in the force constants, and the supercell's stability, 4 runs: 1 to 2 s each on 4 vCPUs (AMD EPYC, Intel Xeon).", "r²SCAN relaxation in VASP (144 atoms): 1,208 s on 32 vCPUs (AMD EPYC).", "r²SCAN force constants in VASP, 3 runs (144 atoms): 2,860 to 3,837 s each on 32 vCPUs (AMD EPYC).", "the T-matrix, and the Boltzmann equation in phono3py, 3 runs: 129 to 198 s each on 16 vCPUs (AMD EPYC, Intel Xeon).", "the scattering's phase shifts, for any resonances, 3 runs: 53 to 84 s each on 16 vCPUs (AMD EPYC, Intel Xeon).", "HSE06 relaxation in VASP, 2 runs (72 atoms): 875 to 1,755 s each on 16 vCPUs (AMD EPYC, Intel Xeon).", "HSE06 force constants in VASP, 6 runs (72 atoms): 1,735 to 2,871 s each on 16 vCPUs (AMD EPYC).", "PBEsol relaxation in VASP (72 atoms): 609 s on 16 vCPUs (AMD EPYC).", "PBEsol force constants in VASP (72 atoms): 1,157 s on 16 vCPUs (AMD EPYC)."]}